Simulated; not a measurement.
{"material": "amorphous Pb₄₉Bi₂₈Ga₂₃ oxide", "family": "optical oxide films and glasses", "design": {"base": "Pb", "second": "Ga", "second_percent": 23, "third": "Bi", "third_percent": 28, "fourth": null, "fourth_percent": 0}, "nominal_atomic_percent": {"Bi": 12.42, "Ga": 10.2, "O": 55.65, "Pb": 21.73}, "method": "The learned potential PET-MAD-S 1.6 cooled 6 melts of about 97 atoms (starting temperature 4000 to 4400 K) at 88 to 98 K/ps, with its pressure corrected to DFT's, to 45% of their starting temperature, and then to 300 K in a few ps. r²SCAN+rVV10 then relaxed each glass's atoms and volume at 0 K. Springs kept the hot anions from pairing. So fast a quench leaves more disorder than a real glass has, and the composition may really crystallise or unmix. VASP then calculated the cells in r²SCAN+rVV10 at one k-point, without spin. A cell counts as relaxed if no force is over 0.15 eV/Å. A learned potential proposes how the ions follow a strain or a field, and directions in which it slides are pinned. That can leave one cell's modulus a fifth too high. The moduli are Voigt's averages, an upper bound. Neighbours are counted within 1.32 times the cation's usual distance to its three nearest anions, and their means are over the cations. The mean bond length averages each kind of bond's median. The formation energy is from the elements' crystals and molecules, whose runs had their own cutoff and k-meshes, with no correction. The electrons' responses are plain r²SCAN's. The spectrum is of independent electrons on a finer mesh, with the empty bands raised by HSE06's shift. Tauc's line is fitted where α is 30,000 to 200,000 per cm, and no gap is given where it ends well below the cells' lowest transitions. The index is at 633 nm, from ε∞ in a finite field, with that spectrum's dispersion.", "check_against_measurements": {"summary": "Against measurements on dense films and bulk glasses of oxides and oxynitrides, this method's mean error, and its root-mean-square error in a change, were: density 1% low and 5% (45 cases); Young's modulus 18% low and 21% (29 cases); index 1% high and 3% (34 cases); dielectric constant κ 3% low and 37% (76 cases); Tauc gap 13% low and 23% (31 cases, and 1 with no value). Over amorphous materials of all sorts, they were 1% high and 2% for 50 bond lengths, and 1% high and 13% for 53 coordination numbers. No formation energy or thermal conductivity was compared.", "properties": {"density": {"bar": "met", "least_change_taken_as_resolved": "12%"}, "Young's modulus": {"bar": "missed, with an error in a change of 21% (23% among films), against a bar of 11% and 64% for predicting no change", "least_change_taken_as_resolved": "26%"}, "refractive index": {"bar": "missed, with an error in a change of 4.1% among films, against a bar of 3.5% and 19% for predicting no change", "least_change_taken_as_resolved": "7%"}, "dielectric constant κ": {"bar": "missed, with an error in a change of 37% (45% among films), against a bar of 15% and 90% for predicting no change", "least_change_taken_as_resolved": "57%"}, "Tauc gap": {"bar": "missed, with an error in a change of 23%, against a bar of 9% and 39% for predicting no change", "least_change_taken_as_resolved": "26%"}, "mean bond length": {"bar": "missed, with an error in a change of 2.7% among films, against a bar of 2% and 22% for predicting no change", "least_change_taken_as_resolved": "4%"}, "mean coordination number": {"bar": "missed, with an error in a change of 13% (15% among films), against a bar of 10% and 69% for predicting no change", "least_change_taken_as_resolved": "17%"}}}, "density_g_per_cm3": {"mean": 7.8, "standard_error": 0.076, "cells": 6}, "youngs_modulus_gpa": {"mean": 36.95, "standard_error": 2.382, "cells": 6}, "refractive_index": {"mean": 2.37, "standard_error": 0.043, "cells": 2}, "static_dielectric_constant": {"mean": 20.559, "standard_error": 1.763, "cells": 2}, "tauc_gap_ev": {"mean": 2.74, "standard_error": 0.139, "cells": 2}, "mean_coordination": {"mean": 4.286, "standard_error": 0.045, "cells": 6}, "mean_bond_length_angstrom": {"mean": 2.201, "standard_error": 0.009, "cells": 6}, "formation_energy_ev_per_atom": {"mean": -1.408, "standard_error": 0.005, "cells": 6}, "reuss_lower_bound_on_youngs_modulus_gpa": 33.61, "neighbours": {"Bi": {"O": {"number": 4.597, "median_distance_angstrom": 2.231}}, "Ga": {"O": {"number": 4.267, "median_distance_angstrom": 1.87}}, "O": {"Bi": {"number": 1.018, "median_distance_angstrom": 2.231}, "Ga": {"number": 0.788, "median_distance_angstrom": 1.87}, "Pb": {"number": 1.609, "median_distance_angstrom": 2.345}}, "Pb": {"O": {"number": 4.118, "median_distance_angstrom": 2.345}}}, "spectrum": {"note": "Near and below the gap it includes the defect states that so fast a quench leaves.", "photon_energy_ev": [1.7, 2.2, 2.7, 3.2, 3.7, 4.2, 4.7, 5.2, 5.7], "epsilon_2": [0.0, 0.0, 0.009, 0.415, 1.701, 3.376, 4.788, 5.756, 5.917]}, "notes_on_the_results": {"remarks": ["Cell 1 gave no response to a field. Its Born charges missed their sum rule by over 0.1 e an atom, as a stalled run's can, and it is left out.", "Cell 4 gave no response to a field. The electrons didn't reach self-consistency.", "Cell 3's response to a field is kept, but is doubtful. ", "HSE06's highest filled and lowest empty levels at Γ, which may be a defect's, lie 3.12, 3.12, 2.83, 2.89 eV apart in the cells. It puts the six levels on each side of the gap 0.64 eV further apart, on average, than r²SCAN does.", "Tauc's line is fitted to the cells' mean r²SCAN spectrum of independent electrons, raised by that much, where α is 30,000 to 200,000 cm⁻¹. α first reaches 10,000 cm⁻¹ at 3.05 eV and 100,000 cm⁻¹ at 3.65 eV.", "The cells' own indices are 2.326, 2.413, and those cells' mean density is 7.874 g/cm³."]}, "run_times": ["melt and quench on the learned potential PET-MAD-S 1.6 (with VASP's single points, to correct its pressure), 6 runs (97 to 99 atoms): 6,489 to 8,166 s each on 4 vCPUs (AMD EPYC).", "r²SCAN+rVV10 relaxation in VASP, 6 runs (97 to 99 atoms): 2,520 to 9,710 s each on 16 vCPUs (AMD EPYC, Intel Xeon).", "r²SCAN response to a field in VASP, 3 runs (97 to 99 atoms): 2,571 to 4,457 s each on 16 vCPUs (AMD EPYC, Intel Xeon).", "r²SCAN response to a field in VASP (again, by damped steps, as the Born charges had missed their sum rule), with no result, 2 runs: 5,114 to 7,546 s each on 16 vCPUs (AMD EPYC).", "r²SCAN+rVV10 elastic constants in VASP, 6 runs (97 to 99 atoms): 2,502 to 3,547 s each on 16 vCPUs (AMD EPYC, Intel Xeon).", "HSE06 levels in VASP, 4 runs (97 to 99 atoms): 284 to 557 s each on 16 vCPUs (AMD EPYC).", "r²SCAN optical spectrum in VASP, 4 runs (97 to 99 atoms): 820 to 1,551 s each on 16 vCPUs (AMD EPYC, Intel Xeon).", "r²SCAN response to a field in VASP (again, by damped steps, as the Born charges had missed their sum rule) (97 atoms): 2,926 s on 16 vCPUs (Intel Xeon).", "r²SCAN+rVV10 force constants in VASP, 2 runs (97 to 99 atoms): 1,605 to 1,966 s each on 16 vCPUs (AMD EPYC).", "r²SCAN response to a field in VASP, with no result: 20,868 s on 16 vCPUs (AMD EPYC)."]}